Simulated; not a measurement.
{"formula": "ZnMn2O4", "space_group": "I4_1/amd", "property": "relaxed structure and ground state", "method": {"name": "PBEsol", "program": "dft", "in_general": "The crystal is relaxed with density functional theory in a plane-wave PAW code, using PBEsol, a GGA functional, with spin. DFT starts from a learned potential's guess (PET-MAD or PET-OMat) where that lies near the starting structure, and from the starting structure too where the guess goes far. A few collinear magnetic orders are tried wherever a moment survives, and the relaxation keeps the starting symmetry unless such an order lowers it. All this is at 0 K, for perfectly ordered crystals, without zero-point energy, spin–orbit coupling, a Hubbard U or long-range dispersion forces."}, "values": {"volume_Å3_per_atom": 10.57, "density_g_per_cm3": 5.37, "formation_energy_eV_per_atom": -1.619, "band_gap_eV": 0.73, "least_direct_gap_eV": 0.86, "magnetic_order": "antiferromagnetic", "net_spin_moment_μB_per_formula_unit": 0.0, "largest_atomic_spin_moment_μB": 3.03}, "structure": {"origin_choice": 2, "cell": {"a": 5.669, "c": 9.209}, "sites": [["Zn", "4a", 0, 0.75, 0.125], ["Mn", "8d", 0, 0, 0.5], ["O", "16h", 0, 0.0246, 0.2546]], "relaxed_in": "PBEsol", "starting_structure": "a measured one from the Crystallography Open Database", "before_relaxation": {"space_group": "I4_1/amd", "origin_choice": 2, "cell": {"a": 5.722, "c": 9.236}, "sites": [["Zn", "4a", 0, 0.75, 0.125], ["Mn", "8d", 0, 0, 0.5], ["O", "16h", 0, 0.023, 0.261]]}}, "measured": ["Measured at an unlisted temperature: a = 5.722 Å and c = 9.236 Å (Annales de Chimie, page 301, 1972; COD 9012842). The relaxed volume is 2.1% smaller. In the measured cell, the relaxed fractional coordinates put every atom within 0.06 Å of its measured place."], "notes_on_the_results": {"notes": ["Relaxed ZnMn₂O₄: space group I4_1/amd, 14 atoms in the primitive cell, 10.57 Å³ per atom, 5.37 g/cm³", "Neighbours: Zn has 4 O at 1.96 Å [ZnO₄ tetrahedron, angles 105 to 112°]. Mn has 6 O (4 at 1.91 and 2 at 2.26 Å) [MnO₆ octahedron, uneven bonds, angles 84 to 96°]. O has 3 Mn (2 at 1.91 and 1 at 2.26 Å) and 1 Zn at 1.96 Å. The shortest Mn–Mn distance is 2.83 Å, Zn–Mn 3.37 Å and Zn–Zn 3.65 Å.", "Formation energy: −1.619 eV per atom, from hcp Zn (space group P6_3/mmc), α-Mn (space group I-43m, taken as ferrimagnetic, unlike the real metal) and O₂ molecules.", "Magnetism: antiferromagnetic, with no net moment. Spins are opposed in all of the Mn–Mn pairs at 2.83 Å and in half at 3.05 Å. The spins form alternating (110) layers, 2.0 Å apart. The moments within atomic spheres, whose radii are about 0.4 of each atom's shortest bond and so grow with it, are Mn ±3.03, O ±0.04 μB.", "This is the lowest state found from eight collinear starts. On the structure relaxed from parallel spins, rougher runs with fewer k-points give the states these energies in meV per Mn, by the share of Mn–Mn pairs that are opposed: this order (all at 2.84 Å, half at 3.07 Å and all at 5.45 Å), −128; all at 2.84 Å, half at 3.07 Å and none at 5.45 Å, −124; half at 2.84 Å, 3/4 at 3.07 Å and half at 5.45 Å, −100; half at 2.84 Å, half at 3.07 Å and half at 5.45 Å, −81; parallel, 0. With each relaxed and with the full k-points, this state lies 134 meV per Mn below parallel spins. The list leaves out further states, from −71 up. In the list, the state at 0 is a metal.", "This order strains the crystal by up to 0.8% and shifts atoms by up to 0.01 Å, which is averaged out in the structure above.", "Band gap (PBEsol): 0.73 eV, indirect, from the zone-boundary point k = (0.5, 0.5, 0) to a point near k = (0.51, 0.47, 0.48). The least direct gap is 0.86 eV, at a point near k = (0.5, 0.47, 0.46). Here k is in the reciprocal axes of the conventional cell."]}, "run_times": {"this_calculation": ["PBEsol single point, 13 runs (spin-polarised): from 9 s (14 atoms, 5×5×5 k-mesh, light settings) to 45 s (28 atoms, 128 k-points) on 4 vCPUs, summing to 3.7 min.", "PBEsol single point (14 atoms, 256 k-points, spin-polarised): 9 s on 16 vCPUs (AMD EPYC).", "PBEsol relaxation (14 atoms, 5×5×5 k-mesh, spin-polarised, 7 steps): 25 s on 4 vCPUs (Intel Xeon).", "PBEsol relaxation, 3 runs (spin-polarised): from 7 s (28 atoms, 64 k-points, 5 steps) to 17 s (14 atoms, 245 k-points, 2 steps) on 16 vCPUs, summing to 36 s.", "PBEsol single point with band energies, 3 runs (14 atoms, 256 k-points, spin-polarised): from 5 s (bands at 15 k-points) to 12 s (bands at 242 k-points) on 16 vCPUs (AMD EPYC), summing to 23 s.", "Together these used 35 vCPU-minutes."]}}